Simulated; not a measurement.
{"formula": "RaSrCu3AmO7", "space_group": "Pmm2", "property": "relaxed structure and formation energy", "method": {"name": "r²SCAN+U (U = 3 eV on Cu)", "program": "dft", "known_error": "On oxides, oxysalts and halides of mono- and divalent Cu in our tests, each left out of the fit of its elements' energies, it missed measured formation enthalpies by 0.02 eV per atom on average."}, "notes": ["DFT took every step of the relaxation. No distortion of lower symmetry was looked for, except any that an order of spins or orbitals brings, so the crystal may be unstable against one.", "The values with spin–orbit coupling rest on a further run, with no atom moved and the spins started along c. All the others leave it out. With Pa to Cm we haven't tested the coupling's effect on the formation energy against measurement, and it can differ much between functionals and between programs.", "The hull is built from a list of measured and predicted phases of these elements, in the same method. Most of those were relaxed by a learned potential and then loosely by DFT, which in a few left the potential's cell as it was.", "The energies of the metals with a U, and of O₂, F₂ and Cl₂, each have a shift that is fitted to measured formation enthalpies.", "The density takes Am's mass number as 243.", "The states at the Fermi level are averaged over about 0.1 eV.", "A label such as Cu1 counts that element's sites, in the structure's order.", "Our list of phases has no other structure of this formula, so none was compared.", "Nearly all the compounds of Am and Ra from which the hull is built are copies of like elements' compounds, so a missing competing phase is likelier than usual.", "A partly filled 5f shell has several states in r²SCAN, and a calculation can end in one that is up to 0.1 eV per atom above the lowest, with another gap and another ranking of the magnetic orders. In our tests against measurement, r²SCAN bound trivalent americium too weakly, by about 0.8 eV for each Am atom, and tetravalent by 0.4. So it can make americium divalent where it really isn't.", "The moments on americium are the spins alone, without the orbital moment. In trivalent americium, the usual kind, the orbital moment cancels the spin, so americium may really have no moment.", "Radium and americium have no stable isotopes, so this crystal is radioactive.", "r²SCAN puts the filled 5f levels of americium too high and the empty ones too low, which can close a gap.", "r²SCAN+U can choose the wrong magnetic order, or give one to a crystal that really has none."], "caution": "Some of these results are doubtful; see the notes after them.", "values": {"formation_energy_eV_per_atom": -1.973, "energy_above_hull_meV_per_atom": 88, "band_gap_eV": 0.0, "states_at_fermi_level_per_eV_per_atom": 0.37, "unenhanced_sommerfeld_coefficient_mJ_per_K2_per_mol_of_atoms": 0.88, "density_g_per_cm3": 8.17, "volume_Å3_per_atom": 13.43, "magnetic_order": "antiferromagnetic", "kind_of_order_is_decided_in_this_method": true, "net_moment_μB_per_formula_unit": 0.0, "formation_energy_with_spin_orbit_eV_per_atom": -1.996, "band_gap_with_spin_orbit_eV": 0.0, "states_at_fermi_level_with_spin_orbit_per_eV_per_atom": 0.36, "dimensions_of_bonding": 3, "is_polar": true, "nearest_neighbours_Å": {"Cu–O": 1.85, "Am–O": 2.38, "Sr–O": 2.68, "Ra–O": 2.75}, "neighbours": {"Ra": "10 O at 2.75 to 3.13 Å", "Sr": "10 O at 2.68 to 3.01 Å", "Cu1": "4 O (1 at 1.85, 1 at 1.87 and 2 at 1.97 Å) [CuO₄ square]", "Cu2": "5 O (2 at 1.93, 2 at 1.99 and 1 at 2.10 Å) [CuO₅ square pyramid]", "Cu3": "5 O (2 at 1.92, 2 at 1.99 and 1 at 2.39 Å) [CuO₅ square pyramid]", "Am": "8 O (4 at 2.38, 2 at 2.42 and 2 at 2.43 Å) [AmO₈ cube]", "O1 and O4": "2 Cu at 1.93 to 1.99 Å (161 to 163° apart), 2 Am at 2.38 to 2.42 Å and 2 Sr at 2.96 to 3.01 Å", "O2 and O5": "2 Cu at 1.92 to 1.99 Å (162° apart), 2 Am at 2.38 to 2.43 Å and 2 Ra at 3.09 to 3.13 Å", "O3": "2 Cu at 1.97 Å (175° apart), 2 Sr at 2.68 Å and 2 Ra at 2.93 Å", "O6": "2 Cu at 1.87 and 2.39 Å (180° apart) and 4 Ra at 2.75 Å", "O7": "2 Cu at 1.85 and 2.10 Å (180° apart) and 4 Sr at 2.74 Å"}, "shortest_distances_of_other_pairs_Å": {"Cu–Am": 3.24, "Sr–Cu": 3.37, "Ra–Cu": 3.46, "Cu–Cu": 3.48, "Sr–Am": 3.7, "Ra–Ra": 3.8, "Sr–Sr": 3.8, "Am–Am": 3.8, "Ra–Am": 3.87}, "lowest_mixture_of_other_formulas": [{"formula": "RaAmO3", "space_group": "R-3c", "share_of_atoms": 0.385, "formation_energy_eV_per_atom": -3.113, "structure_is_by_analogy": true}, {"formula": "CuO", "space_group": "C2/c", "share_of_atoms": 0.308, "formation_energy_eV_per_atom": -0.813, "structure_is_from": "the Materials Project"}, {"formula": "SrCuO2", "space_group": "Cmcm", "share_of_atoms": 0.308, "formation_energy_eV_per_atom": -1.993, "structure_is_from": "the Materials Project"}], "energy_above_that_mixture_meV_per_atom": 88}, "structure": {"cell": {"a": 3.799, "b": 3.932, "c": 11.691}, "sites": [["Ra", "1a", 0, 0, 0], ["Sr", "1a", 0, 0, 0.3524], ["Cu", "1d", 0.5, 0.5, 0.1828], ["Cu", "1d", 0.5, 0.5, 0.5209], ["Cu", "1d", 0.5, 0.5, 0.8182], ["Am", "1a", 0, 0, 0.669], ["O", "1b", 0, 0.5, 0.5478], ["O", "1b", 0, 0.5, 0.7918], ["O", "1c", 0.5, 0, 0.1908], ["O", "1c", 0.5, 0, 0.5461], ["O", "1c", 0.5, 0, 0.7914], ["O", "1d", 0.5, 0.5, 0.0226], ["O", "1d", 0.5, 0.5, 0.341]], "relaxed_in": "r²SCAN+U (U = 3 eV on Cu)", "before_relaxation": {"source": "a guess, made by putting other elements into another crystal's structure, with its cell estimated from like compounds, by learned potentials and a fit to DFT's volumes", "space_group": "Pmm2", "cell": {"a": 3.771, "b": 3.885, "c": 11.646}, "sites": [["Ra", "1a", 0, 0, 0], ["Sr", "1a", 0, 0, 0.3564], ["Cu", "1d", 0.5, 0.5, 0.1815], ["Cu", "1d", 0.5, 0.5, 0.5186], ["Cu", "1d", 0.5, 0.5, 0.828], ["Am", "1a", 0, 0, 0.6734], ["O", "1b", 0, 0.5, 0.5477], ["O", "1b", 0, 0.5, 0.7992], ["O", "1c", 0.5, 0, 0.1905], ["O", "1c", 0.5, 0, 0.5417], ["O", "1c", 0.5, 0, 0.8028], ["O", "1d", 0.5, 0.5, 0.022], ["O", "1d", 0.5, 0.5, 0.3397]]}}, "notes_on_the_results": {"notes": ["One compound that might be among its lowest competing phases, Ra₈Sr₂Cu₁₅Am₅O₃₅ (structure by analogy, space group Pmm2, with 65 atoms in its primitive cell), went uncalculated, so the energy above the hull may be too low.", "Through its 10 O, Ra shares faces with 4 Ra, 4 Cu and 1 Am, edges with 1 Sr and 4 Cu, and corners with 4 Ra, 2 Sr and 4 Am. Through its 10 O, Sr shares faces with 4 Sr, 4 Cu and 1 Am, edges with 1 Ra and 4 Cu, and corners with 2 Ra, 4 Sr and 4 Am. Through its 4 O, Cu1 shares edges with 4 Ra and 4 Sr, and corners with 4 Cu (Cu–O–Cu 175 to 180°). Through its 5 O, Cu2 shares faces with 4 Sr, edges with 4 Am, and corners with 5 Cu (Cu–O–Cu 161 to 180°). Through its 5 O, Cu3 shares faces with 4 Ra, edges with 4 Am, and corners with 5 Cu (Cu–O–Cu 162 to 180°). Through its 8 O, Am shares faces with 1 Ra and 1 Sr, edges with 8 Cu and 4 Am, and corners with 4 Ra and 4 Sr.", "The formation energy is relative to bcc Ra, fcc Sr (ferromagnetic in r²SCAN, unlike the real metal; the moments lower that metal by about 8 meV per Sr atom), Cu's fitted energy, distorted double hcp Am (antiferromagnetic in r²SCAN, unlike the real metal) and O₂'s fitted energy.", "The relaxed crystal is itself among the listed phases, one built by analogy with a form of BaSrSmCu₃O₇.", "Occupations of the d shells' natural orbitals, out of 1 for each spin, with U = 3 eV on Cu: Cu1, majority 1.00 × 3, 0.97, 0.76 and minority 1.00 × 3, 0.97, 0.69; Cu2, majority 1.00 × 2, 0.99, 0.98, 0.97 and minority 1.00 × 3, 0.96, 0.42; Cu3, majority 1.00 × 2, 0.99, 0.98, 0.97 and minority 1.00 × 3, 0.97, 0.43.", "The electrons with a U may settle in several states, and this is the lowest that a search found in this cell.", "The crystal comes out as a metal with its U, which suits insulators: a U favours moments, and an order of charges or orbitals that would open a gap can be missed."]}, "run_times": {"relaxation_and_ground_state": ["r²SCAN+U single point, 15 runs (spin-polarised): from 2.1 min (13 atoms, 120 k-points, light settings) to 4.6 min (26 atoms, 24 k-points, light settings) on 4 vCPUs (Intel Xeon), summing to 48 min.", "r²SCAN+U single point, 35 runs (spin-polarised): from 23 s (26 atoms, 60 k-points, light settings) to 21 min (26 atoms, 384 k-points) on 16 vCPUs, summing to 92 min.", "r²SCAN+U single point, 6 runs (26 atoms, spin-polarised): from 11 min (270 k-points) to 25 min (300 k-points) on 32 vCPUs (Intel Xeon), summing to 99 min.", "r²SCAN+U search for the lowest filling of the orbitals, 2 runs (spin-polarised, light settings): 1.8 min (13 atoms, 18 k-points) and 2.0 min (26 atoms, 9 k-points) on 4 vCPUs (Intel Xeon).", "r²SCAN+U relaxation, 5 runs (spin-polarised): from 8.3 min (13 atoms, 240 k-points, 9 steps) to 43 min (26 atoms, 135 k-points, 8 steps) on 16 vCPUs (Intel Xeon), summing to 2.2 h.", "r²SCAN+U relaxation, 3 runs (26 atoms, spin-polarised): from 52 min (144 k-points, 9 steps) to 54 min (135 k-points, 8 steps) on 32 vCPUs (Intel Xeon), summing to 2.7 h.", "r²SCAN+U relaxation, with its SCF unconverged (13 atoms, 240 k-points, spin-polarised): 4.1 min on 16 vCPUs (Intel Xeon).", "r²SCAN+U single point with band energies (26 atoms, 384 k-points, bands at 184 k-points, spin-polarised): 26 min on 16 vCPUs (Intel Xeon).", "r²SCAN+U single point with density of states (26 atoms, 64 k-points, 512-point k-mesh for the density of states, spin-polarised): 5.9 min on 16 vCPUs (Intel Xeon).", "r²SCAN+U+SOC single point with density of states (26 atoms, 64 k-points, 512-point k-mesh for the density of states): 72 min on 16 vCPUs (Intel Xeon).", "Together these used 230 vCPU-hours."]}}